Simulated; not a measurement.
{"formula": "W2C", "space_group": "P-31m", "property": "dilute substitutional solute", "of": {"solute": "Cu"}, "method": {"name": "r²SCAN supercell, relaxed in a fixed cell and corrected for its strain", "program": "dft", "known_error": "In pure non-magnetic metals, plain r²SCAN missed 22 measured heats of solution by 0.13 eV on average and up to 0.5, 32 changes of volume by 0.6 Å³ and up to 3.8, with transition metals' the worst, and 18 bindings with a vacancy by 0.07 eV and up to 0.2, and all three heats at saturation were 0.3 to 0.7 eV too high; no compound was checked."}, "notes": ["One atom of Cu took the place of one of W or C in a supercell of 72 atoms that repeats every 9.5 Å, and the atoms were relaxed in the fixed cell. Each of three unlike sites was calculated.", "An element's sites are numbered in the order in which the structure lists them.", "The values leave out spin–orbit coupling."], "caution": "Some of these results are doubtful; see the notes after them.", "structure": {"cell": {"a": 5.226, "c": 4.744}, "sites": [["W", "6k", 0.3321, 0, 0.2476], ["C", "1a", 0, 0, 0], ["C", "2d", "1/3", "2/3", 0.5]], "relaxed_in": "r²SCAN", "starting_structure": "a calculated one from the Open Quantum Materials Database"}, "values": {"replaces": "W", "heat_of_solution_from_its_element_eV": 1.08, "chemical_potential_of_the_replaced_atom_for_that_heat_from_its_element_eV": 0.0, "heat_of_solution_at_saturation_eV": 1.08, "change_of_volume_Å3_per_solute_atom": -1.5}, "ground_state": {"method": "r²SCAN", "program": "dft", "energy_above_hull_meV_per_atom": 127, "magnetic_order": "none"}, "notes_on_the_results": {"notes": ["Its heat of solution on W is 1.08 eV, counted from fcc Cu (space group Fm-3m). By these energies the host lies above a mixture of other phases, and so can't grow in equilibrium. The conditions that those would set stand in for its growth, with a chemical potential, counted from the element at 0 K, of 0.00 eV for W. The heat would be 3.05 eV on C1 and 4.06 eV on C2. None of the compounds of Cu that were calculated would form first in that growth, so the heat at saturation is the same. The higher the heat at saturation, the less dissolves. The host lies 127 meV per atom above its competing phases of other formulas, and is taken as level with them for the chemical potentials, which is a convention: setting them by the host and some of those phases could move a heat by many times that much.", "With the Cu on W, relaxing moves the nearest atoms: 3 C by 0.06 Å inwards on average. The Cu ends 0.37 Å off the site, and as nearest neighbours has 3 C at 2.11 to 2.15 Å. By the cell's stress and the host's bulk modulus, each atom of Cu would shrink the crystal by 1.5 Å³, or 12% of a mean atom's volume. The Cu has next to no moment.", "On C1 the Cu would change the volume by +5.5 Å³, ends 2.47 Å off the site, and has 1 C at 2.13 Å and 6 W at 2.39 Å. On C2 it would change the volume by +10.8 Å³, and has 6 W at 2.32 Å.", "No site between the atoms was calculated. Each cell was relaxed again after the Cu had been pushed 0.3 Å off its place, so that no symmetry could hold it. That lowered the cell's energy by 1.64 eV for the lone Cu on C1, and the results above are for that form. A lower form may still have been missed. Zero-point motion and the entropy of vibrations are left out.", "The remaining notes are on the crystal's structure and ground state.", "Another structure of this formula, one from the Materials Project in space group Pbcn, lies 16 meV per atom below the crystal."]}, "run_times": {"this_property": ["Choice of a supercell: 2 s on 16 vCPUs (AMD EPYC).", "r²SCAN single point, 5 runs: from 30 s (9 atoms, 1,536 k-points) to 10 min (72 atoms, 192 k-points) on 4 vCPUs, summing to 19 min.", "r²SCAN single point, 2 runs: 3 s (9 atoms, 1,536 k-points) and 5 s (72 atoms, 192 k-points) on one H100 GPU.", "r²SCAN single point, 4 runs: from 7 s (9 atoms, 1,536 k-points) to 9.6 min (72 atoms, 192 k-points) on 16 vCPUs (AMD EPYC), summing to 18 min.", "r²SCAN relaxation in a fixed cell, 10 runs (72 atoms, 3×3×3 k-mesh): from 44 s (5 steps) to 6.5 min (16 steps) on 16 vCPUs, summing to 24 min.", "Together these used 12 vCPU-hours and 7 s of an H100.", "Its runs, timed or not, include those on the perfect crystal, but not any shared ones behind its elements' energies and its competing phases."]}}